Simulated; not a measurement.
{"material": "amorphous SiO₂/largely crystalline HfO₂ with an oxide layer of Pr", "family": "dipole layers between amorphous silica and largely crystalline hafnia", "design": {"dopant": "Pr", "codopant": null, "share": 50}, "added_cations_1e14_per_cm2": {"Pr": 7.26}, "method": "Learned potentials made this structure. NEP89 quenched the two films, and PET-MAD relaxed them, and then, with every mass set to 25 u, melted the middle of the stack at 5000 K, held it at 3200 K for 4.5 ps, cooled it to 1400 K in 9 ps and then to 100 K, and relaxed it. r²SCAN in our DFT code at 500 eV (PAW, Γ point, dipole correction) then relaxed it for up to 12 steps, towards 0.12 eV/Å. Atoms tagged 0 stayed where the potentials put them, and those tagged 2 moved as one body. The undoped stacks' and crystalline oxides' values were calculated beforehand in our DFT code, with the same PAW files. A threshold shift is the vacuum step of a blank, which is the same stack with a layer of HfO₂, less this stack's. The learned potential is poor for open 4f shells, so it melted La in place of Pr, and only the DFT relaxation tells the two apart. There Pr is trivalent, with its 4f electrons held in the core, so their levels are left out of the gap.", "check_against_measurements": "This method missed its check: for six elements, differences between mean shifts were 0.32 V off, where 0.25 was allowed and predicting no change gives 0.44. That supports a large change's direction, and not its size. The other quantities are unchecked. No measured shift was compared for Pr.", "limits": "There is no silicon channel, gate metal or fixed charge, and the layer was put at the interface by hand. The potentials have no explicit long-range electrostatics. PET-MAD's energies favour large dipoles more than r²SCAN's do, so it probably exaggerates differences between layers. The slab's free faces can set its gap. The melt's height is fixed by an assumed volume for each oxide, which the added thickness mostly repeats.", "note": "This is one small glass. Its step scatters from glass to glass by 0.6 to 1.2 V, depending on the layer, so only the mean of many is a prediction. A state's shares are as our DFT code divides it among the atoms, and another division would give other shares.", "caution": "Some of these results are doubtful; see the notes after them.", "zero_of_the_shifts": "The blank only adds HfO₂ to HfO₂, which should shift nothing, yet its vacuum step lies 0.26 ± 0.05 V from that of the stack with no layer, for an unknown cause. So the zero of these shifts is unsure by about that much, and those from the blank were mostly more negative than the measured ones.", "threshold_shift_of_all_cells_V": {"mean": -0.682, "standard_error": 0.071, "cells": 128, "mean_from_the_stack_with_no_layer": -0.417}, "r2SCAN": {"vacuum_step_hafnia_less_silica_eV": -0.657, "slab_gap_eV": 4.435, "highest_filled_state_shares": {"Si": 0.0, "O": 0.95, "Hf": 0.02, "Pr": 0.02}, "lowest_empty_state_shares": {"Si": 0.0, "O": 0.41, "Hf": 0.59, "Pr": 0.0}, "threshold_shift_V": -0.761, "largest_force_left_eV_per_angstrom": 0.052, "dopants": {"Pr": {"effective_coordination_number": 5.55, "oxygen_bond_angstrom": 2.423, "share_of_its_oxygens_on_Si": 0.39, "share_of_its_oxygens_on_Hf": 0.61}}, "Si_O_Si_bridges": 43, "oxygens_on_one_Si": 10, "O_O_bonds": 0}, "structure_from_the_learned_potentials": {"cell_angstrom": [10.5, 10.5, 30.0], "elements": "Si O O Si Si Si Si O O Si Si O Si O O O O O O Si O O Si O O O O Si O Si O Si O O O O O O Si O O O Si O Si O Si Si O Si O Si Si O O Si O O O O O O O Si O Si O O O O O O O O O Hf Hf Hf O O O Hf O Hf O Hf O Hf Hf Hf O O O Hf O O Hf Hf O O Hf Hf O O O Hf O O Hf O O Hf O O O O O Hf Hf O O Hf O O Hf O O Hf Hf O O O O O O O O O O O Hf O O O Pr O O Pr Pr O O Pr O O O O Pr Pr Pr O O O Pr O", "tags": "00011000001101010111011001100101111101110100111110001101111001001010101012121222221222212211211211212121112211121121212211221222211121121121112211111111111111111111", "positions_angstrom": [[0.76, 0.581, 6.158], [4.452, 4.374, 8.324], [8.65, 3.185, 7.047], [4.233, 8.988, 12.294], [8.919, 5.65, 10.16], [4.683, 7.5, 6.858], [5.706, 1.906, 6.251], [0.191, 9.733, 6.865], [2.17, 0.05, 5.506], [8.631, 1.666, 6.458], [5.418, 8.654, 14.838], [6.488, 9.844, 15.004], [9.533, 9.768, 8.008], [0.639, 8.735, 14.333], [4.379, 6.017, 6.245], [3.497, 5.987, 10.16], [1.183, 1.844, 7.084], [1.444, 1.182, 10.476], [8.607, 5.627, 14.237], [5.702, 3.378, 12.12], [5.341, 3.475, 5.986], [5.79, 10.464, 9.804], [8.37, 4.514, 13.122], [3.704, 10.429, 7.761], [3.813, 7.754, 8.214], [4.753, 0.007, 12.204], [9.998, 6.866, 10.307], [9.352, 4.511, 7.651], [2.787, 3.875, 6.347], [1.728, 7.839, 13.603], [4.206, 8.718, 5.867], [10.412, 2.203, 12.907], [10.142, 10.136, 9.424], [5.21, 8.168, 13.282], [0.934, 3.219, 12.255], [7.408, 10.092, 12.021], [7.197, 1.58, 5.708], [4.495, 3.275, 13.191], [4.183, 4.552, 9.932], [1.763, 5.288, 17.332], [8.646, 0.603, 7.701], [5.526, 4.384, 10.831], [1.56, 3.396, 7.295], [2.054, 3.38, 8.84], [3.354, 7.53, 9.734], [10.053, 10.383, 18.696], [0.652, 7.757, 10.972], [2.458, 2.37, 10.048], [4.216, 8.355, 10.806], [7.62, 7.162, 8.006], [9.89, 1.242, 5.465], [4.726, 0.668, 8.791], [6.166, 0.347, 11.397], [3.157, 3.61, 10.881], [8.622, 8.436, 8.003], [0.175, 0.216, 10.804], [7.587, 6.481, 9.545], [3.788, 1.546, 9.73], [2.497, 6.685, 14.418], [9.582, 4.357, 9.247], [0.354, 4.46, 7.016], [9.78, 1.133, 11.796], [4.675, 0.869, 5.531], [4.265, 4.461, 6.7], [6.266, 1.977, 11.554], [3.661, 10.243, 6.136], [1.801, 7.958, 9.855], [8.454, 5.859, 7.422], [1.179, 6.959, 12.29], [5.608, 1.663, 7.868], [8.66, 5.018, 11.611], [6.298, 7.531, 7.119], [4.981, 5.041, 20.919], [6.582, 1.568, 24.533], [4.603, 8.55, 20.851], [5.144, 1.566, 23.007], [2.665, 3.384, 16.846], [10.4, 5.062, 23.003], [6.256, 10.315, 22.72], [9.027, 5.061, 24.471], [3.73, 6.822, 22.528], [10.394, 1.566, 23.004], [3.715, 1.856, 15.944], [5.142, 8.568, 23.013], [3.728, 10.32, 22.524], [7.73, 10.315, 24.105], [8.989, 3.306, 22.519], [5.961, 4.87, 17.98], [7.732, 6.814, 24.105], [7.733, 3.311, 24.103], [2.096, 10.059, 19.398], [1.514, 3.621, 15.247], [3.771, 8.572, 24.485], [3.874, 6.683, 20.389], [4.717, 3.279, 18.748], [8.982, 6.816, 22.52], [3.826, 10.427, 20.365], [8.965, 10.256, 20.424], [1.33, 8.567, 24.532], [10.018, 4.912, 20.668], [2.48, 6.816, 24.109], [8.904, 3.193, 20.27], [6.265, 3.315, 22.712], [10.235, 1.553, 20.85], [8.924, 0.548, 15.801], [3.532, 3.394, 20.443], [1.016, 3.314, 22.712], [6.588, 5.062, 24.533], [1.037, 1.475, 19.185], [7.72, 9.022, 19.554], [7.02, 4.427, 16.288], [2.481, 3.314, 24.106], [9.18, 3.13, 13.545], [2.447, 5.133, 20.654], [1.009, 6.816, 22.719], [6.832, 1.681, 17.261], [1.007, 10.317, 22.718], [1.055, 5.371, 19.189], [2.477, 10.317, 24.109], [9.023, 8.566, 24.475], [8.564, 8.19, 15.808], [7.677, 6.446, 15.885], [3.772, 1.567, 24.481], [3.738, 3.313, 22.523], [6.097, 1.807, 19.101], [6.257, 6.817, 22.721], [1.336, 5.064, 24.532], [10.394, 8.567, 23.005], [5.148, 5.064, 23.008], [10.187, 6.852, 18.699], [2.529, 1.624, 20.594], [2.196, 7.209, 19.304], [8.979, 10.317, 22.518], [5.094, 0.115, 18.835], [4.983, 1.671, 20.915], [6.583, 8.565, 24.535], [2.025, 3.356, 18.916], [7.264, 3.97, 19.373], [1.33, 1.57, 24.534], [10.188, 8.643, 20.825], [0.768, 8.622, 18.764], [5.881, 7.248, 15.572], [3.776, 5.065, 24.477], [9.022, 1.561, 24.478], [5.705, 2.606, 15.332], [4.36, 4.503, 16.451], [7.746, 1.424, 20.187], [8.322, 6.838, 20.062], [9.797, 2.527, 16.167], [1.588, 8.736, 16.996], [2.751, 8.978, 12.948], [2.129, 0.008, 15.509], [9.952, 2.935, 18.612], [1.307, 1.58, 17.141], [0.366, 1.236, 14.117], [4.017, 9.037, 15.551], [8.936, 9.735, 13.906], [2.444, 4.473, 13.343], [7.539, 9.827, 17.185], [4.724, 6.377, 18.569], [6.826, 4.007, 13.141], [7.376, 6.418, 17.897], [3.254, 6.986, 16.709], [0.291, 9.256, 11.572]]}, "structure_after_r2SCAN": {"cell_angstrom": [10.5, 10.5, 30.0], "elements": "Si O O Si Si Si Si O O Si Si O Si O O O O O O Si O O Si O O O O Si O Si O Si O O O O O O Si O O O Si O Si O Si Si O Si O Si Si O O Si O O O O O O O Si O Si O O O O O O O O O Hf Hf Hf O O O Hf O Hf O Hf O Hf Hf Hf O O O Hf O O Hf Hf O O Hf Hf O O O Hf O O Hf O O Hf O O O O O Hf Hf O O Hf O O Hf O O Hf Hf O O O O O O O O O O O Hf O O O Pr O O Pr Pr O O Pr O O O O Pr Pr Pr O O O Pr O", "tags": "00011000001101010111011001100101111101110100111110001101111001001010101012121222221222212211211211212121112211121121212211221222211121121121112211111111111111111111", "positions_angstrom": [[0.76, 0.581, 6.158], [4.452, 4.374, 8.324], [8.65, 3.185, 7.047], [4.25, 8.972, 12.278], [8.908, 5.646, 10.152], [4.683, 7.5, 6.858], [5.706, 1.906, 6.251], [0.191, 9.733, 6.865], [2.17, 0.05, 5.506], [8.631, 1.666, 6.458], [5.449, 8.584, 14.779], [6.534, 9.761, 14.909], [9.533, 9.768, 8.008], [0.634, 8.678, 14.262], [4.379, 6.017, 6.245], [3.568, 5.992, 10.181], [1.183, 1.844, 7.084], [1.483, 1.138, 10.452], [8.653, 5.6, 14.211], [5.756, 3.328, 12.077], [5.341, 3.475, 5.986], [5.792, 10.437, 9.775], [8.414, 4.48, 13.108], [3.704, 10.429, 7.761], [3.813, 7.754, 8.214], [4.802, -0.02, 12.195], [9.972, 6.871, 10.292], [9.352, 4.511, 7.651], [2.787, 3.875, 6.347], [1.745, 7.796, 13.556], [4.206, 8.718, 5.867], [10.484, 2.18, 12.856], [10.144, 10.134, 9.414], [5.222, 8.095, 13.222], [0.999, 3.178, 12.162], [7.457, 10.042, 11.958], [7.197, 1.58, 5.708], [4.536, 3.241, 13.13], [4.219, 4.546, 9.935], [1.803, 5.229, 17.226], [8.646, 0.603, 7.701], [5.58, 4.344, 10.799], [1.56, 3.396, 7.295], [2.054, 3.38, 8.84], [3.356, 7.519, 9.728], [10.08, 10.328, 18.575], [0.658, 7.731, 10.936], [2.461, 2.376, 10.061], [4.19, 8.391, 10.774], [7.62, 7.162, 8.006], [9.89, 1.242, 5.465], [4.726, 0.668, 8.791], [6.208, 0.302, 11.362], [3.182, 3.623, 10.869], [8.622, 8.436, 8.003], [0.198, 0.198, 10.79], [7.574, 6.477, 9.539], [3.803, 1.563, 9.728], [2.53, 6.634, 14.352], [9.582, 4.357, 9.247], [0.354, 4.46, 7.016], [9.799, 1.127, 11.763], [4.675, 0.869, 5.531], [4.265, 4.461, 6.7], [6.316, 1.934, 11.505], [3.661, 10.243, 6.136], [1.789, 7.902, 9.798], [8.454, 5.859, 7.422], [1.218, 6.92, 12.232], [5.608, 1.663, 7.868], [8.666, 5.004, 11.6], [6.298, 7.531, 7.119], [4.99, 4.988, 20.788], [6.584, 1.514, 24.409], [4.614, 8.499, 20.732], [5.145, 1.513, 22.883], [2.706, 3.321, 16.752], [10.401, 5.008, 22.879], [6.258, 10.262, 22.596], [9.028, 5.007, 24.347], [3.732, 6.768, 22.404], [10.396, 1.512, 22.88], [3.717, 1.804, 15.824], [5.143, 8.514, 22.889], [3.73, 10.266, 22.401], [7.731, 10.261, 23.981], [8.99, 3.253, 22.396], [5.988, 4.831, 17.906], [7.734, 6.761, 23.982], [7.734, 3.258, 23.979], [2.132, 10.008, 19.267], [1.536, 3.58, 15.159], [3.772, 8.518, 24.361], [3.885, 6.637, 20.267], [4.707, 3.235, 18.621], [8.984, 6.763, 22.397], [3.858, 10.373, 20.236], [8.988, 10.204, 20.297], [1.332, 8.513, 24.408], [10.022, 4.872, 20.539], [2.481, 6.763, 23.986], [8.923, 3.136, 20.143], [6.267, 3.261, 22.588], [10.257, 1.507, 20.725], [8.907, 0.574, 15.683], [3.538, 3.343, 20.326], [1.017, 3.26, 22.588], [6.589, 5.009, 24.409], [1.064, 1.411, 19.074], [7.745, 8.995, 19.413], [7.068, 4.398, 16.222], [2.483, 3.26, 23.982], [9.276, 3.126, 13.522], [2.458, 5.088, 20.536], [1.01, 6.762, 22.595], [6.8, 1.653, 17.151], [1.008, 10.264, 22.595], [1.081, 5.319, 19.064], [2.479, 10.264, 23.985], [9.024, 8.513, 24.352], [8.581, 8.175, 15.757], [7.732, 6.428, 15.869], [3.774, 1.513, 24.358], [3.739, 3.259, 22.4], [6.113, 1.786, 19.001], [6.259, 6.764, 22.598], [1.337, 5.01, 24.408], [10.395, 8.513, 22.881], [5.15, 5.01, 22.885], [10.235, 6.804, 18.536], [2.55, 1.563, 20.477], [2.228, 7.164, 19.168], [8.98, 10.263, 22.394], [5.138, 0.067, 18.723], [4.999, 1.628, 20.793], [6.584, 8.512, 24.412], [2.032, 3.298, 18.813], [7.255, 3.876, 19.282], [1.331, 1.516, 24.41], [10.184, 8.567, 20.701], [0.812, 8.578, 18.611], [5.913, 7.189, 15.539], [3.777, 5.012, 24.354], [9.024, 1.508, 24.354], [5.733, 2.65, 15.267], [4.392, 4.451, 16.322], [7.775, 1.363, 20.054], [8.446, 6.831, 19.964], [9.896, 2.523, 16.056], [1.634, 8.679, 16.87], [2.77, 8.964, 12.944], [2.169, -0.034, 15.406], [9.964, 2.897, 18.478], [1.337, 1.521, 17.031], [0.453, 1.201, 14.047], [4.056, 8.99, 15.486], [8.951, 9.695, 13.878], [2.509, 4.448, 13.297], [7.536, 9.858, 17.096], [4.748, 6.342, 18.452], [6.887, 3.918, 13.124], [7.414, 6.351, 17.863], [3.295, 6.948, 16.632], [0.318, 9.231, 11.537]]}, "notes_on_the_results": {"known_limit": "Where our DFT code holds a lanthanide's 4f shell in the core, it uses pslibrary's PAW files with an added f projector. That projector was set by agreement with VASP, so a repeat in VASP isn't wholly independent. "}, "run_times": ["melt and quench of 2 cells with the learned potential PET-MAD, 64 runs (164 atoms): 1,977 to 4,476 s each on 4 vCPUs (AMD EPYC, Intel Xeon).", "r²SCAN relaxation in our DFT code, 128 runs (164 atoms): 141 to 1,120 s each on 16 vCPUs (AMD EPYC, Intel Xeon).", "HSE06 single point in our DFT code, 4 runs (164 atoms): 504 to 854 s each on 16 vCPUs (AMD EPYC, Intel Xeon)."]}